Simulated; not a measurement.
{"formula": "MgTiO3", "space_group": "R-3", "property": "the gap and the moments in a hybrid functional", "method": {"name": "a hybrid functional, starting from the crystal as relaxed in r²SCAN", "program": "dft", "settings": {"hybrid": "PBE0"}, "run_in": "PBE0", "as_run": ["The DFT code calculated the crystal as relaxed in r²SCAN, with no atom moved, in PBE0, which has 25% exact exchange at every range, with the rest of exchange and correlation from PBE."], "in_general": "Bands and any moments are made self-consistent in the hybrid from the ground state's magnetic order, with atoms held and without spin–orbit coupling. The less a crystal screens, the more exact exchange it needs. In our tests against 125 nonmagnetic solids' measured gaps, HSE06 was mostly nearer where PBE0 gave under 5 eV, which averaged 0.5 too wide. PBE0 was nearer above. Beyond 6.5 eV both fell short. The DFT code gives the levels and the moments, and our own scripts find the band edges among them."}, "notes": ["The DFT code calculated the crystal as relaxed in r²SCAN, with no atom moved, in PBE0, which has 25% exact exchange at every range, with the rest of exchange and correlation from PBE."], "structure": {"cell": {"a": 5.054, "c": 13.879}, "sites": [["Mg", "6c", 0, 0, 0.1454], ["Ti", "6c", 0, 0, 0.356], ["O", "18f", 0.0177, 0.3717, 0.92]], "relaxed_in": "r²SCAN", "starting_structure": "a measured one from the Crystallography Open Database"}, "values": {"band_gap_by_PBE0_in_eV": 6.07}, "notes_on_the_results": {"notes": ["Band gap (PBE0): 6.07 eV, indirect, from Γ to a point near k = (0.17, 0.33, 0.46). The least direct gap is 6.10 eV, at a point near k = (0.02, 0.43, 0.33). r²SCAN's own gap is 4.06 eV, from a point near k = (0.43, −0.41, 0.33) to a point near k = (0.17, 0.33, 0.46), and its least direct gap is 4.07 eV. Here k is in the reciprocal axes of the conventional cell."]}, "run_times": {"this_calculation": ["PBE0 single point with band energies (10 atoms, 4×4×4 k-mesh, bands at 4 k-points): 39 s on 16 vCPUs (Intel Xeon)."]}}